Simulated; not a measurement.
{"formula": "CaTa4O11", "space_group": "P6_322", "property": "relaxed structure and ground state", "method": {"name": "MS2", "program": "VASP 6.6.1", "in_general": "The crystal is relaxed with density functional theory in VASP, a plane-wave PAW code, using MS2, a meta-GGA functional, with spin. DFT starts from a learned potential's guess (PET-MAD or PET-OMat) where that lies near the starting structure, and from the starting structure too where the guess goes far. A few collinear magnetic orders are tried wherever a moment survives, and the relaxation keeps the starting symmetry unless such an order lowers it. All this is at 0 K, for perfectly ordered crystals, without zero-point energy, spin–orbit coupling, a Hubbard U or long-range dispersion forces. VASP gives the energies, forces and stresses, and our own optimiser moves the atoms and the cell, with the stress corrected for the finite cutoff. In our tests, runs on one structure settled in states up to 0.17 eV per atom apart, and volumes were up to 8% too small."}, "structure": {"cell": {"a": 6.208, "c": 12.284}, "sites": [["Ca", "2c", "1/3", "2/3", 0.25], ["Ta", "2d", "1/3", "2/3", 0.75], ["Ta", "6g", 0.64, 0, 0], ["O", "4f", "1/3", "2/3", 0.0351], ["O", "6g", 0.247, 0, 0], ["O", "12i", 0.0546, 0.4338, 0.6558]], "relaxed_in": "MS2", "starting_structure": "a measured one from the Crystallography Open Database", "before_relaxation": {"space_group": "P6_322", "cell": {"a": 6.217, "c": 12.271}, "sites": [["Ca", "2c", "1/3", "2/3", 0.25], ["Ta", "2d", "1/3", "2/3", 0.75], ["Ta", "6g", 0.6411, 0, 0], ["O", "4f", "1/3", "2/3", 0.038], ["O", "6g", 0.25, 0, 0], ["O", "12i", 0.059, 0.43, 0.656]]}}, "values": {"volume_Å3_per_atom": 12.81, "density_g_per_cm3": 7.61, "formation_energy_eV_per_atom": -2.993, "band_gap_eV": 3.89, "least_direct_gap_eV": 3.96, "magnetic_order": "none"}, "measured": ["Measured at an unlisted temperature: a = 6.217 Å and c = 12.271 Å (Isobe et al., Acta Crystallographica B 31, 908, 1975; COD 2106525). The relaxed volume is 0.2% smaller. In the measured cell, the relaxed fractional coordinates put every atom within 0.05 Å of its measured place."], "notes_on_the_results": {"notes": ["Relaxed CaTa₄O₁₁: space group P6_322, 32 atoms in the primitive cell, 12.81 Å³ per atom, 7.61 g/cm³", "Neighbours: Ca has 8 O (6 at 2.46 and 2 at 2.64 Å). Ta1 has 6 O at 1.98 Å [TaO₆ octahedron, angles 82 to 102°]. Ta2 has 7 O (6 at 1.96 to 2.04 and 1 at 2.44 Å) [TaO₇ pentagonal bipyramid]. O1 has 3 Ta at 2.04 Å and 1 Ca at 2.64 Å. O2 has 3 Ta (2 at 1.98 and 1 at 2.44 Å, the nearest two 156° apart). O3 has 2 Ta at 1.96 and 1.98 Å (137° apart) and 1 Ca at 2.46 Å. The shortest Ta–Ta distance is 3.45 Å and Ca–Ta 3.58 Å.", "Formation energy: −2.993 eV per atom, from fcc Ca (space group Fm-3m), bcc Ta (space group Im-3m) and O₂ molecules.", "Magnetism: no moments survive from a start with parallel spins.", "Band gap (MS2): 3.89 eV, indirect, from A to a point near k = (0.32, 0.32, 0.2). The least direct gap is 3.96 eV, at a point near k = (0, 0, 0.25). Here k is in the reciprocal axes of the conventional cell."]}, "run_times": {"this_calculation": ["The learned potential PET-MAD, first guess at the structure, which DFT may not use (32 atoms): 18 s on 4 vCPUs (AMD EPYC).", "VASP, MS2 single point (32 atoms, 18 k-points, spin-polarised, light settings): 61 min on 4 vCPUs (AMD EPYC).", "VASP, MS2 single point (32 atoms, 75 k-points): 4.7 min on 16 vCPUs (Intel Xeon).", "The learned potential PET-OMat, finite-difference Hessian to precondition DFT's relaxation (32 atoms): 11 s on 4 vCPUs (Intel Xeon).", "VASP, MS2 relaxation (32 atoms, 18 k-points, 4 steps): 9.6 min on 16 vCPUs (AMD EPYC).", "VASP, MS2 single point with band energies (32 atoms, 32 k-points, bands at 74 k-points): 23 min on 16 vCPUs (Intel Xeon).", "Together these used 14 vCPU-hours."]}}